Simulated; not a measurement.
{"formula": "BaSnO3", "space_group": "Pm-3m", "property": "Seebeck coefficient against doping and temperature", "of": {"carriers": "holes"}, "method": {"name": "Boltzmann equation at a constant relaxation time, on r²SCAN's bands with spin–orbit coupling", "program": "The DFT code and BoltzTraP2 26.3.1", "known_error": "In our only tests with gaps over 1 eV in r²SCAN, on three oxides and TiCoSb, whose gaps reach 2.2 eV, it fell short of all 14 measured coefficients, typically by a third."}, "notes": ["BoltzTraP2 interpolated the bands from 116 k-points that symmetry leaves distinct, and misses further points near the edges by about 1 meV.", "Each mass is that of one parabolic band with as many holes and the same conductivity or Seebeck coefficient.", "While one sign of carrier conducts, the coefficient depends on how the relaxation time changes with energy, and not on its length. The second set of values has scattering in proportion to the density of states, which in doped crystals missed measurements by more, nearly always falling short, and sometimes had the wrong sign.", "Doping only moves the Fermi level in the static crystal's bands, which is crude at 10²¹ per cm³. Phonon drag and polarons are left out, and whether the crystal can be so doped or so heated isn't calculated.", "The remaining notes are on the crystal's structure and ground state.", "The gap of an oxide of Zn, Cd, In or tetravalent Sn in r²SCAN is often half the real one."], "caution": "Some of these results are doubtful; see the notes after them.", "structure": {"cell": {"a": 4.131}, "sites": [["Ba", "1a", 0, 0, 0], ["Sn", "1b", 0.5, 0.5, 0.5], ["O", "3c", 0, 0.5, 0.5]], "relaxed_in": "r²SCAN", "starting_structure": "a measured one from the Crystallography Open Database"}, "values": {"net_doping_per_cm3": [1e+18, 1e+19, 1e+20, 1e+21], "seebeck_coefficient_microvolt_per_K": {"300 K": [734, 536, 339, 152], "600 K": [809, 611, 413, 218], "900 K": [853, 656, 457, 261]}, "seebeck_coefficient_with_scattering_by_density_of_states_microvolt_per_K": {"300 K": [671, 473, 282, 125], "600 K": [772, 573, 376, 187], "900 K": [678, 617, 421, 226]}, "conductivity_over_relaxation_time_1e18_per_ohm_m_s": {"300 K": [0.014, 0.14, 1.4, 14], "600 K": [0.013, 0.13, 1.3, 13], "900 K": [0.012, 0.12, 1.2, 12]}, "undoped_seebeck_coefficient_microvolt_per_K": {"900 K": -684}, "undoped_seebeck_coefficient_with_scattering_by_density_of_states_microvolt_per_K": {"900 K": -809}, "undoped_conductivity_over_relaxation_time_1e18_per_ohm_m_s": {"900 K": 0.00091}, "undoped_carriers_of_each_sign_per_cm3": {"900 K": 6400000000000000.0}, "fermi_level_below_the_valence_band_top_eV": {"300 K": [-0.15, -0.09, -0.03, 0.05], "600 K": [-0.36, -0.24, -0.12, 0.01], "900 K": [-0.59, -0.41, -0.23, -0.04]}, "conductivity_mass_in_electron_masses": {"300 K": [2.0, 2.0, 2.0, 2.0], "600 K": [2.2, 2.2, 2.2, 2.2], "900 K": [2.3, 2.3, 2.4, 2.4]}, "seebeck_mass_in_electron_masses": {"300 K": [6.4, 6.5, 6.5, 6.2], "600 K": [5.8, 5.8, 5.8, 5.6], "900 K": [5.4, 5.4, 5.4, 5.4]}, "highest_power_factor_over_relaxation_time_1e10_W_per_m_K2_s": {"300 K": 32, "600 K": 60, "900 K": 80}, "doping_at_that_power_factor_per_cm3": {"300 K": 9e+20, "600 K": 1e+21, "900 K": 1e+21}, "seebeck_coefficient_at_that_power_factor_microvolt_per_K": {"300 K": 158, "600 K": 218, "900 K": 261}, "gap_of_these_bands_eV": 1.56}, "ground_state": {"method": "r²SCAN", "program": "dft", "energy_above_hull_meV_per_atom": 0, "magnetic_order": "none"}, "notes_on_the_results": {"notes": ["The bands have a gap of 1.57 eV, against a gap of 1.56 eV without spin–orbit coupling.", "Within 0.3 eV of their top, the valence bands have maxima at R (one valley, shared by 2 bands) and at R (one valley, 0.02 eV lower). Valleys with a barrier of under 15 meV between them count as one.", "At 900 K and light doping, the undoped crystal's own electrons and holes shrink the second set's values, which then hang on the gap.", "The undoped values hang on the gap, and the coefficient above all on the assumption that electrons and holes have the same relaxation time. At 900 K they hold only for a perfect crystal, since a real one's defects can outnumber so few carriers. At 900 K the coefficient can be tens of μV/K off, since the sums count no state over 18 kT from the Fermi level. At 300 and 600 K the gap is too wide for the sums to give them.", "The highest power factor is sought among the dopings of 10¹⁷ to 10²¹ per cm³ that give the coefficient the carriers' own sign, and leave the Fermi level within 0.5 eV of the gap. At 600 and 900 K it is still rising at one of those limits."]}, "run_times": {"this_property": ["r²SCAN+SOC single point with band energies, 2 runs (5 atoms, 128 k-points): 7 s (bands at 8 k-points) and 12 s (bands at 35 k-points) on 4 vCPUs (AMD EPYC).", "r²SCAN+SOC single point with band energies (5 atoms, 128 k-points, bands at 113 k-points): 11 s on 16 vCPUs (Intel Xeon).", "BoltzTraP2, band interpolation and Boltzmann transport (5 atoms, 7 bands, 116 irreducible k-points): 8 s on 4 vCPUs (AMD EPYC).", "BoltzTraP2, band interpolation and search for valleys (5 atoms, 7 bands, 116 irreducible k-points): 3 s on 4 vCPUs (AMD EPYC).", "Together these used 4.9 vCPU-minutes."]}}